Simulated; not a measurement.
{"formula": "C4H8N2OS", "space_group": "P2_1/c", "property": "band gap", "method": {"name": "HSE06, without phonons or spin–orbit coupling, but for the values that name the coupling", "program": "dft", "known_error": "In our tests on crystals of molecules or rare-gas atoms, HSE06's gap was 2 to 4.6 eV narrower than our G₀W₀'s and 3.8 narrower than one measured band gap, though 0.3 above one edge of absorption."}, "notes": ["Coordinates of k are in the reciprocal axes of the conventional cell."], "caution": "The crystal's structure or ground state is in some doubt; see the notes after the results.", "structure": {"cell": {"a": 4.746, "b": 14.379, "c": 9.406, "beta": 108.87}, "sites": [["C", "4e", -0.0381, 0.1305, 0.4479], ["C", "4e", 0.0864, 0.1914, 0.3508], ["C", "4e", 0.2991, 0.236, 0.9385], ["C", "4e", 0.3754, 0.6107, 0.6006], ["H", "4e", 0.0895, 0.7291, 0.2348], ["H", "4e", 0.1464, 0.6717, 0.9872], ["H", "4e", 0.2021, 0.5815, 0.1208], ["H", "4e", 0.1386, 0.0902, 0.5273], ["H", "4e", 0.1417, 0.5357, 0.4168], ["H", "4e", 0.2004, 0.1501, 0.2881], ["H", "4e", 0.3892, 0.6213, 0.3899], ["H", "4e", 0.3725, 0.2011, 0.7423], ["O", "4e", 0.3526, 0.2232, 0.0741], ["N", "4e", 0.2954, 0.587, 0.4575], ["N", "4e", 0.4277, 0.1841, 0.8534], ["S", "4e", 0.2551, 0.5577, 0.7299]], "relaxed_in": "r²SCAN+rVV10", "starting_structure": "a measured one from the Crystallography Open Database"}, "values": {"band_gap_eV": 4.09, "gap_type": "indirect", "valence_top_at": "zone-boundary point k = (0.5, 0, 0)", "conduction_bottom_at": "Γ", "least_direct_gap_eV": 4.14, "least_direct_gap_at": "Γ", "band_gap_with_spin_orbit_eV": 4.09}, "ground_state": {"method": "r²SCAN+rVV10", "program": "dft", "energy_above_hull_meV_per_atom": 107, "band_gap_eV": 3.21, "magnetic_order": "none"}, "notes_on_the_results": {"notes": ["Spin–orbit coupling doesn't change the gap in r²SCAN on this structure, and so is taken not to change HSE06's.", "The remaining notes are on the crystal's structure and ground state.", "Its volume ends 8% smaller and its cell's a ends 7% shorter than in the measured structure from which it began. The calculation leaves out thermal and zero-point expansion."]}, "run_times": {"this_property": ["HSE06 single point with band energies (64 atoms, 8 k-points, bands at 5 k-points): 25 s on 16 vCPUs (AMD EPYC).", "r²SCAN single point, 2 runs (64 atoms): 5 s (16 k-points) and 26 s (64 k-points) on 16 vCPUs.", "r²SCAN single point with band energies, 2 runs (64 atoms, 16 k-points): 11 s (bands at 40 k-points) and 16 s (bands at 20 k-points) on 16 vCPUs.", "r²SCAN+SOC single point with band energies (64 atoms, 16 k-points, with a search for the band edges over many further k-points): 20 s on 16 vCPUs (AMD EPYC).", "Together these used 27 vCPU-minutes.", "Of these, the runs added for a study of the band edges with spin–orbit coupling (methods run: r²SCAN, r²SCAN+SOC) used 21 vCPU-minutes.", "A calculation may also rest on runs that weren't added for it."]}}